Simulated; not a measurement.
{"formula": "Be(NH3)4Cl2", "space_group": "Pna2_1", "property": "spin–orbit splittings at the band edges", "method": {"name": "r²SCAN with spin–orbit coupling", "program": "dft", "known_error": "In our tests on 11 semiconductors with no atom heavier than tellurium, r²SCAN's split-off energies were typically 5% under the measured ones (in Carrier and Wei, arXiv:cond-mat/0403409), while its gaps are usually too narrow, and its spin splittings have had only one test against measurement (Sakano et al., arXiv:1205.3005)."}, "notes": ["The bands, and so the gap, were made self-consistent with spin–orbit coupling, with no atom moved.", "The remaining notes are on the crystal's structure and ground state.", "In a crystal of molecules, the gap in r²SCAN+rVV10 was typically 35 to 45% narrower than by G₀W₀ in our tests."], "structure": {"cell": {"a": 9.271, "b": 11.74, "c": 6.61}, "sites": [["Be", "4a", 0.2447, 0.0773, 0.0013], ["N", "4a", 0.0583, 0.0944, 0.0078], ["N", "4a", 0.1783, 0.6237, 0.7233], ["N", "4a", 0.1892, 0.6592, 0.3078], ["N", "4a", 0.2143, 0.4357, 0.4647], ["H", "4a", 0.0035, 0.0186, 1.0095], ["H", "4a", 0.0263, 0.1385, 0.1334], ["H", "4a", 0.0231, 0.1379, 0.8835], ["H", "4a", 0.0738, 0.6485, 0.7022], ["H", "4a", 0.0795, 0.656, 0.2959], ["H", "4a", 0.134, 0.404, 0.5533], ["H", "4a", 0.1754, 0.559, 0.8279], ["H", "4a", 0.186, 0.4179, 0.3177], ["H", "4a", 0.2172, 0.7424, 0.3338], ["H", "4a", 0.1974, 0.8855, -0.0064], ["H", "4a", 0.2322, 0.6895, 0.7894], ["H", "4a", 0.2673, 0.1401, 0.6703], ["Cl", "4a", 0.0319, 0.1819, 0.5002], ["Cl", "4a", 0.1487, 0.3887, 0.9851]], "relaxed_in": "r²SCAN+rVV10", "starting_structure": "a calculated one from the Materials Project"}, "values": {"r²SCAN_gap_without_the_coupling_eV": 5.48, "r²SCAN_gap_with_the_coupling_eV": 5.45, "valence_top_at": "Γ", "conduction_bottom_at": "Γ", "valence_spin_splitting_meV": 0, "valence_spin_splitting_coefficient_α_eV_Å": "under 0.05", "conduction_spin_splitting_meV": 0, "conduction_spin_splitting_coefficient_α_eV_Å": "under 0.05"}, "ground_state": {"method": "r²SCAN+rVV10", "program": "dft", "energy_above_hull_meV_per_atom": 0, "magnetic_order": "none"}, "notes_on_the_results": {"notes": ["Without the coupling, neither edge is a threefold level that lies clear of the other bands, so no split-off energy is given.", "Spins at the valence edge: the band's two branches lie within 1 meV of each other. Near Γ they have no splitting that is linear in k, or one with a coefficient under 0.05 eV Å. The fit gives about 0.029, which is too small to be resolved here.", "Spins at the conduction edge: the band's two branches lie within 1 meV of each other. Near Γ they have no splitting that is linear in k, or one with a coefficient under 0.05 eV Å."]}, "run_times": {"this_property": ["r²SCAN single point, 2 runs (76 atoms): 10 s (18 k-points) and 39 s (60 k-points) on 16 vCPUs.", "r²SCAN single point with band energies, 2 runs (76 atoms, 18 k-points): 13 s (bands at 12 k-points) and 32 s (bands at 38 k-points) on 16 vCPUs (AMD EPYC).", "r²SCAN+SOC single point with band energies (76 atoms, 18 k-points, with a search for the band edges over many further k-points): 2.0 min on 16 vCPUs (AMD EPYC).", "Together these used 57 vCPU-minutes."]}}